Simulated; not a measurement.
{"material": "amorphous SiO₂/largely crystalline HfO₂ with an oxide layer of 50% B and 50% Bi", "family": "dipole layers between amorphous silica and largely crystalline hafnia", "design": {"dopant": "Bi", "codopant": "B", "share": 50}, "added_cations_1e14_per_cm2": {"B": 3.63, "Bi": 3.63}, "method": "Learned potentials made this structure. NEP89 quenched the two films, and PET-MAD relaxed them, and then, with every mass set to 25 u, melted the middle of the stack at 5000 K, held it at 3200 K for 4.5 ps, cooled it to 1400 K in 9 ps and then to 100 K, and relaxed it. r²SCAN at 500 eV (PAW, Γ point, dipole correction) then relaxed it for up to 12 steps, towards 0.12 eV/Å. Atoms tagged 0 stayed where the potentials put them, and those tagged 2 moved as one body. The undoped stacks' and crystalline oxides' values were calculated beforehand in the DFT code, with the same PAW files. A threshold shift is the vacuum step of a blank, which is the same stack with a layer of HfO₂, less this stack's.", "check_against_measurements": "This method missed its check: for six elements, differences between mean shifts were 0.32 V off, where 0.25 was allowed and predicting no change gives 0.44. That supports a large change's direction, and not its size. The other quantities are unchecked. No measured shift was compared for B. No measured shift was compared for Bi.", "limits": "There is no silicon channel, gate metal or fixed charge, and the layer was put at the interface by hand. The potentials have no explicit long-range electrostatics. PET-MAD's energies favour large dipoles more than r²SCAN's do, so it probably exaggerates differences between layers. The slab's free faces can set its gap. The melt's height is fixed by an assumed volume for each oxide, which the added thickness mostly repeats.", "note": "This is one small glass. Its step scatters from glass to glass by 0.6 to 1.2 V, depending on the layer, so only the mean of many is a prediction. A state's shares are as the DFT code divides it among the atoms, and another division would give other shares.", "zero_of_the_shifts": "The blank only adds HfO₂ to HfO₂, which should shift nothing, yet its vacuum step lies 0.26 ± 0.05 V from that of the stack with no layer, for an unknown cause. So the zero of these shifts is unsure by about that much, and those from the blank were mostly more negative than the measured ones.", "threshold_shift_of_all_cells_V": {"mean": -0.601, "standard_error": 0.066, "cells": 128, "mean_from_the_stack_with_no_layer": -0.336}, "r2SCAN": {"vacuum_step_hafnia_less_silica_eV": -0.957, "slab_gap_eV": 4.207, "highest_filled_state_shares": {"O": 0.95, "Si": 0.0, "Hf": 0.03, "B": 0.0, "Bi": 0.01}, "lowest_empty_state_shares": {"O": 0.41, "Si": 0.0, "Hf": 0.57, "B": 0.0, "Bi": 0.02}, "threshold_shift_V": -0.593, "largest_force_left_eV_per_angstrom": 0.115, "dopants": {"B": {"effective_coordination_number": 2.96, "oxygen_bond_angstrom": 1.371, "share_of_its_oxygens_on_Si": 0.27, "share_of_its_oxygens_on_Hf": 0.36}, "Bi": {"effective_coordination_number": 3.79, "oxygen_bond_angstrom": 2.213, "share_of_its_oxygens_on_Si": 0.25, "share_of_its_oxygens_on_Hf": 0.56}}, "Si_O_Si_bridges": 44, "oxygens_on_one_Si": 8, "O_O_bonds": 0}, "structure_from_the_learned_potentials": {"cell_angstrom": [10.5, 10.5, 29.0], "elements": "O O Si O O O O O O O Si O O O Si Si O O Si Si O O Si Si O O Si O Si Si O Si Si Si Si Si O Si Si O Si O Si O O O O O Si O O O O O O Si O O O O O O O Si O O Si O O O O O Hf O O Hf O O O O O Hf Hf Hf O Hf O O O O Hf O O O Hf O O Hf Hf O O O O O O O Hf O O O Hf Hf Hf O O O O O O O O Hf O O O Hf Hf Hf O Hf O Hf O O Hf O O O O Hf Hf Hf O O B O B Bi O Bi O Bi O O O B O O Bi O O O B O", "tags": "01011101001011010000100101111100011100000000010100001111011111011111100021121221221111222221221111221121121221112112212122112112122221121122122111111111111111111111", "positions_angstrom": [[8.918, 8.432, 8.261], [2.968, 0.347, 12.085], [9.775, 1.052, 7.027], [7.944, 10.34, 9.999], [10.31, 9.372, 13.017], [5.476, 0.696, 10.91], [4.837, 8.443, 7.859], [9.707, 8.446, 10.666], [6.283, 1.078, 8.475], [0.777, 1.049, 6.44], [6.314, 8.222, 11.88], [5.702, 6.305, 5.43], [0.619, 0.146, 10.795], [4.922, 6.558, 9.841], [7.134, 6.383, 6.303], [0.374, 9.2, 11.484], [3.78, 4.45, 5.176], [2.109, 9.531, 5.315], [1.842, 8.138, 6.156], [5.511, 2.351, 7.829], [7.143, 9.03, 12.99], [2.535, 3.349, 7.129], [4.111, 5.93, 5.826], [8.041, 3.839, 10.367], [6.579, 3.515, 7.606], [1.695, 8.294, 11.551], [0.573, 1.328, 9.714], [4.086, 5.084, 11.701], [7.234, 3.84, 15.262], [8.419, 8.809, 9.77], [4.159, 5.885, 7.45], [8.142, 3.76, 7.328], [2.794, 3.078, 8.698], [2.282, 1.643, 12.866], [2.784, 4.204, 11.35], [0.124, 3.449, 11.752], [8.94, 2.442, 6.728], [2.239, 0.499, 6.013], [9.228, 8.556, 6.67], [8.087, 7.658, 5.901], [5.133, 6.892, 8.293], [8.111, 5.044, 6.303], [3.501, 2.99, 5.865], [4.367, 2.756, 8.898], [4.866, 2.257, 6.355], [0.155, 2.75, 10.314], [2.849, 6.98, 5.507], [6.705, 4.742, 10.645], [3.508, 9.333, 8.188], [3.264, 0.193, 7.294], [6.653, 6.576, 7.845], [2.259, 8.384, 7.725], [7.132, 8.058, 10.457], [1.281, 4.648, 11.92], [3.107, 2.816, 12.082], [4.17, 10.245, 11.152], [0.204, 7.961, 6.213], [2.51, 4.254, 9.75], [7.529, 2.314, 10.485], [5.999, 6.678, 12.283], [4.834, 8.9, 11.79], [2.379, 1.376, 14.452], [8.663, 4.085, 8.839], [6.796, 0.965, 10.01], [3.534, 9.798, 9.722], [9.119, 4.097, 11.627], [5.485, 5.695, 11.097], [2.013, 1.707, 9.1], [0.695, 2.255, 12.748], [9.102, 10.183, 6.418], [2.8, 1.732, 5.082], [9.939, 0.973, 8.647], [10.362, 8.042, 23.491], [7.248, 9.558, 17.711], [9.064, 2.788, 19.841], [6.861, 2.794, 23.494], [10.446, 9.619, 18.879], [1.614, 4.087, 23.865], [3.362, 1.319, 22.104], [8.551, 5.325, 20.335], [10.36, 9.294, 21.908], [3.362, 2.793, 23.491], [6.901, 9.516, 19.641], [10.307, 8.043, 19.936], [5.927, 4.277, 16.194], [6.877, 6.274, 19.649], [8.612, 1.648, 23.918], [3.362, 6.57, 22.106], [6.863, 6.569, 22.105], [8.61, 9.337, 23.866], [8.612, 5.457, 22.393], [8.432, 0.345, 20.289], [10.362, 6.571, 22.102], [1.61, 1.646, 23.916], [3.505, 8.056, 19.863], [3.729, 1.44, 17.461], [3.825, 4.294, 17.612], [10.266, 4.532, 19.422], [3.362, 8.043, 23.493], [5.111, 1.647, 23.917], [5.048, 1.028, 13.829], [10.271, 6.486, 18.713], [10.361, 1.32, 22.105], [3.653, 6.518, 18.543], [4.384, 2.739, 19.612], [5.112, 6.897, 23.918], [3.461, 0.852, 19.381], [6.861, 9.292, 21.909], [10.361, 4.044, 21.911], [9.548, 1.086, 17.399], [4.84, 6.029, 16.933], [10.268, 1.038, 19.379], [6.863, 8.042, 23.492], [6.576, 4.093, 18.897], [3.664, 6.246, 15.268], [5.107, 4.088, 23.866], [8.608, 4.089, 23.868], [1.678, 7.71, 20.444], [6.862, 1.32, 22.106], [6.7, 1.552, 18.432], [8.614, 6.896, 23.918], [5.112, 0.206, 22.393], [8.179, 7.924, 19.924], [0.723, 2.792, 18.517], [3.361, 4.043, 21.908], [5.251, 2.841, 17.596], [7.158, 2.653, 20.07], [1.61, 0.207, 22.39], [9.579, 4.522, 17.418], [5.111, 5.457, 22.393], [5.111, 9.337, 23.866], [8.61, 0.208, 22.392], [6.861, 4.042, 21.91], [8.199, 2.709, 15.964], [3.476, 4.587, 19.602], [1.61, 9.338, 23.864], [5.607, 7.949, 19.836], [1.613, 4.954, 20.202], [3.362, 9.292, 21.908], [10.362, 2.793, 23.494], [7.668, 0.677, 16.712], [1.611, 5.457, 22.393], [1.61, 6.897, 23.918], [1.628, 0.772, 20.249], [7.867, 9.254, 14.13], [7.719, 10.326, 14.907], [5.843, 1.864, 14.495], [3.844, 0.16, 15.429], [8.819, 8.287, 14.492], [8.825, 6.41, 16.616], [3.27, 9.514, 18.668], [2.234, 7.04, 13.136], [4.81, 8.003, 16.221], [5.089, 5.48, 20.382], [6.521, 2.967, 14.041], [3.908, 7.612, 15.293], [6.825, 6.444, 17.633], [5.188, 0.168, 20.288], [10.406, 2.82, 16.475], [8.077, 5.177, 14.999], [5.861, 1.598, 15.922], [3.229, 8.468, 14.446], [10.046, 8.318, 13.874], [0.406, 7.311, 14.158]]}, "structure_after_r2SCAN": {"cell_angstrom": [10.5, 10.5, 29.0], "elements": "O O Si O O O O O O O Si O O O Si Si O O Si Si O O Si Si O O Si O Si Si O Si Si Si Si Si O Si Si O Si O Si O O O O O Si O O O O O O Si O O O O O O O Si O O Si O O O O O Hf O O Hf O O O O O Hf Hf Hf O Hf O O O O Hf O O O Hf O O Hf Hf O O O O O O O Hf O O O Hf Hf Hf O O O O O O O O Hf O O O Hf Hf Hf O Hf O Hf O O Hf O O O O Hf Hf Hf O O B O B Bi O Bi O Bi O O O B O O Bi O O O B O", "tags": "01011101001011010000100101111100011100000000010100001111011111011111100021121221221111222221221111221121121221112112212122112112122221121122122111111111111111111111", "positions_angstrom": [[8.918, 8.432, 8.261], [3.033, 0.35, 12.114], [9.775, 1.052, 7.027], [7.949, 10.34, 9.993], [10.475, 9.507, 12.98], [5.487, 0.695, 10.895], [4.837, 8.443, 7.859], [9.75, 8.497, 10.674], [6.283, 1.078, 8.475], [0.777, 1.049, 6.44], [6.359, 8.224, 11.85], [5.702, 6.305, 5.43], [0.711, 0.158, 10.75], [4.938, 6.567, 9.844], [7.134, 6.383, 6.303], [0.464, 9.228, 11.446], [3.78, 4.45, 5.176], [2.109, 9.531, 5.315], [1.842, 8.138, 6.156], [5.511, 2.351, 7.829], [7.181, 9.084, 12.921], [2.535, 3.349, 7.129], [4.111, 5.93, 5.826], [8.046, 3.842, 10.374], [6.579, 3.515, 7.606], [1.756, 8.286, 11.511], [0.585, 1.344, 9.695], [4.085, 5.112, 11.698], [7.702, 4.149, 14.924], [8.454, 8.819, 9.775], [4.159, 5.885, 7.45], [8.142, 3.76, 7.328], [2.794, 3.078, 8.698], [2.336, 1.682, 12.831], [2.78, 4.244, 11.306], [0.143, 3.461, 11.747], [8.94, 2.442, 6.728], [2.239, 0.499, 6.013], [9.228, 8.556, 6.67], [8.087, 7.658, 5.901], [5.133, 6.892, 8.293], [8.111, 5.044, 6.303], [3.501, 2.99, 5.865], [4.367, 2.756, 8.898], [4.866, 2.257, 6.355], [0.16, 2.752, 10.314], [2.849, 6.98, 5.507], [6.706, 4.742, 10.638], [3.508, 9.333, 8.188], [3.264, 0.193, 7.294], [6.653, 6.576, 7.845], [2.259, 8.384, 7.725], [7.187, 8.032, 10.442], [1.288, 4.664, 11.905], [3.101, 2.811, 11.94], [4.192, 10.239, 11.136], [0.204, 7.961, 6.213], [2.51, 4.292, 9.708], [7.54, 2.316, 10.486], [6.034, 6.688, 12.277], [4.872, 8.883, 11.734], [2.522, 1.523, 14.424], [8.663, 4.085, 8.839], [6.807, 0.97, 10.008], [3.523, 9.806, 9.717], [9.134, 4.1, 11.621], [5.496, 5.702, 11.103], [2.015, 1.716, 9.075], [0.73, 2.273, 12.75], [9.102, 10.183, 6.418], [2.8, 1.732, 5.082], [9.939, 0.973, 8.647], [10.884, 8.389, 23.177], [7.772, 9.883, 17.391], [9.575, 3.118, 19.551], [7.383, 3.141, 23.179], [10.963, 9.947, 18.555], [2.136, 4.434, 23.551], [3.883, 1.666, 21.79], [9.074, 5.678, 20.018], [10.882, 9.64, 21.593], [3.883, 3.14, 23.177], [7.424, 9.848, 19.324], [10.828, 8.366, 19.613], [6.448, 4.619, 15.913], [7.381, 6.605, 19.352], [9.134, 1.995, 23.603], [3.883, 6.917, 21.791], [7.384, 6.916, 21.791], [9.132, 9.684, 23.551], [9.134, 5.804, 22.078], [8.934, 0.7, 19.969], [10.884, 6.918, 21.787], [2.132, 1.993, 23.601], [4.029, 8.407, 19.554], [4.183, 1.802, 17.168], [4.338, 4.643, 17.314], [10.77, 4.858, 19.105], [3.884, 8.39, 23.178], [5.633, 1.994, 23.603], [5.196, 1.515, 13.692], [10.806, 6.805, 18.383], [10.883, 1.667, 21.791], [4.167, 6.876, 18.234], [4.863, 3.078, 19.301], [5.634, 7.244, 23.603], [3.962, 1.202, 19.108], [7.382, 9.639, 21.595], [10.882, 4.391, 21.597], [10.021, 1.407, 17.055], [5.322, 6.363, 16.622], [10.771, 1.365, 19.037], [7.385, 8.389, 23.178], [7.076, 4.399, 18.625], [4.024, 6.513, 15.034], [5.629, 4.435, 23.552], [9.13, 4.436, 23.553], [2.202, 8.059, 20.133], [7.384, 1.667, 21.791], [7.206, 1.883, 18.111], [9.136, 7.243, 23.603], [5.633, 0.554, 22.078], [8.696, 8.261, 19.6], [1.225, 3.108, 18.183], [3.883, 4.39, 21.593], [5.763, 3.195, 17.315], [7.677, 2.943, 19.776], [2.132, 0.554, 22.076], [9.999, 4.79, 17.137], [5.633, 5.804, 22.079], [5.633, 9.684, 23.551], [9.132, 0.555, 22.078], [7.383, 4.389, 21.595], [8.682, 2.99, 15.56], [3.981, 4.938, 19.304], [2.131, 9.684, 23.549], [6.124, 8.295, 19.558], [2.117, 5.287, 19.89], [3.884, 9.638, 21.594], [10.884, 3.14, 23.179], [8.12, 1.005, 16.38], [2.132, 5.804, 22.079], [2.132, 7.244, 23.603], [2.13, 1.105, 19.937], [7.989, 9.443, 13.963], [7.966, 10.624, 14.571], [6.144, 2.252, 14.272], [4.176, 0.473, 15.309], [8.918, 8.473, 14.398], [9.305, 6.686, 16.326], [3.823, 9.875, 18.356], [2.35, 7.164, 13.183], [5.265, 8.311, 15.813], [5.588, 5.828, 20.072], [6.863, 3.307, 13.754], [4.25, 7.888, 15.017], [7.288, 6.782, 17.348], [5.722, 0.538, 19.978], [10.878, 3.142, 16.136], [8.584, 5.457, 14.652], [6.316, 1.948, 15.667], [3.423, 8.693, 14.267], [10.186, 8.509, 13.88], [0.566, 7.559, 14.297]]}, "run_times": ["melt and quench of 2 cells with the learned potential PET-MAD, 64 runs (164 atoms): 2,165 to 8,249 s each on 4 vCPUs (AMD EPYC, Intel Xeon).", "r²SCAN relaxation, 128 runs (164 atoms): 113 to 926 s each on 16 vCPUs (AMD EPYC, Intel Xeon).", "HSE06 single point, 4 runs (164 atoms): 850 to 1,168 s each on 16 vCPUs (Intel Xeon)."]}